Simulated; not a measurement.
{"formula": "Ba2Co(SeO3)2Cl2", "space_group": "Pnnm", "property": "magnetic ground state among collinear orders", "method": {"name": "r²SCAN+U (U = 2.3 eV on Co)", "program": "dft", "known_error": "On oxides and halides with a U in our tests, it told rightly whether a magnet has a net moment or is an antiferromagnet in 158 of 184, missed measured ordered moments by 0.3 μB on average, and gave an order to 10 of 11 that really have none. Its competing phases and elements may have used one too. Put on one zero, their energies agreed within 0.13 meV per atom in nine of ten, but about one magnetic run in fifty ended in another state."}, "notes": ["The moments are spins alone, and a site's is that within a sphere whose radius is about 0.4 of its atom's shortest bond.", "In our tests on oxides, the gap in r²SCAN with a U missed measured ones by 0.5 eV on average, and was about as often too wide as too narrow."], "caution": "Some of these results are doubtful; see the notes after them.", "structure": {"cell": {"a": 6.781, "b": 12.687, "c": 5.398}, "sites": [["Ba", "4g", 0.2981, 0.269, 0], ["Co", "2a", 0, 0, 0], ["Se", "4g", 0.2459, 0.5728, 0], ["Cl", "4g", 0.3218, 0.897, 0], ["O", "4g", 0.0881, 0.6745, 0], ["O", "8h", 0.1005, 0.1086, 0.2599]], "relaxed_in": "r²SCAN+U (U = 2.3 eV on Co)", "starting_structure": "a measured one from the Crystallography Open Database"}, "values": {"magnetic_order": "antiferromagnetic", "kind_of_order_is_decided_in_this_method": true, "net_moment_μB_per_formula_unit": 0.0, "site_moments_μB": {"Co": [2.61, -2.61]}, "list_of_orders": [{"order": "the ground state's order (spins opposed in all of the Co–Co pairs at 5.40 Å, none at 6.78 Å and half at 7.68 Å)", "energy_meV_per_magnetic_atom": -2.9}, {"order": "spins opposed in all of the Co–Co pairs at 5.40 Å, all at 6.78 Å and half at 7.68 Å", "energy_meV_per_magnetic_atom": -2.8}, {"order": "spins opposed in none of the Co–Co pairs at 5.40 Å, none at 6.78 Å and all at 7.68 Å", "energy_meV_per_magnetic_atom": -0.1}, {"order": "spins opposed in none of the Co–Co pairs at 5.40 Å, all at 6.78 Å and half at 7.68 Å", "energy_meV_per_magnetic_atom": 0.0}, {"order": "parallel spins", "energy_meV_per_magnetic_atom": 0}]}, "ground_state": {"method": "r²SCAN+U", "program": "dft", "energy_above_hull_meV_per_atom": 0}, "notes_on_the_results": {"notes": ["By their coarse meshes of k-points, the list's energies can be several meV off.", "Spins are opposed in all of the Co–Co pairs at 5.40 Å and in none at 6.78 Å. The spins form (001) layers 2.7 Å apart, two up and two down.", "This is the lowest state found from seven collinear starts. The list's distances and energies, per Co, are from rougher runs with fewer k-points, on the structure relaxed from parallel spins. With the full k-points, and relaxed only where that promised a gain, this state lies 2.9 meV per Co below parallel spins. Relaxing this order promised next to no gain, so its structure is the one to which the parallel start relaxed. The list leaves out further states, from 0.0 up.", "The electrons with a U may settle in several states, and this is the lowest that a search found in this cell."]}}